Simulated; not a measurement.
{"formula": "ThNiSiH", "space_group": "P3m1", "property": "optical response and colour of a metal", "method": {"name": "r²SCAN", "program": "dft", "known_error": "In our tests on 21 metals, its reflectance near 633 nm missed the measured one by 4 percentage points in the median, but by 19 to 28 in copper, TiN and AuAl₂, and in an earlier test by 38 in VN."}, "notes": ["The spectrum is that of independent particles, without local fields or spin–orbit coupling. The free electrons' damping isn't calculated, but taken as 0.1 eV. The transitions between bands are smeared by 0.1 eV, and their lifetimes, which would smooth peaks and dips, are left out.", "A reflectance is a flat surface's at normal incidence, and the colour is that of its mirror reflection in daylight. They and ε are means over polarisations. The film is free-standing and has that mean ε, and the sunlight is AM1.5G. The sphere is far smaller than the wavelength, and a value for a range is a mean over photon energy.", "The lowest plasmon is taken as the first energy at which ε₁ rises through zero with an ε₂ under 2, or under 5 if that zero is sharp. The strongest peak of energy loss can lie far higher. Over 8 eV ε₁ often grazes zero, so the plasmon can be many eV wide, and another zero could have counted. Its energy hasn't been tested against measurement."], "values": {"unscreened_plasma_energy_of_free_electrons_eV": 3.72, "least_unscreened_plasma_energy_over_polarisations_eV": 3.14, "polarisation_of_plasmon_and_onset": "along c", "lowest_plasmon_eV": 15.1, "interband_onset_eV": null, "reflectance_percent": {"450 nm": 46, "550 nm": 44, "633 nm": 40, "650 nm": 40}, "permittivity_at_633_nm": {"ε1": 7.6, "ε2": 12}, "interband_ε2": {"0.5 eV": 46, "0.75 eV": 40, "1 eV": 20, "1.25 eV": 12, "1.5 eV": 8.0, "2 eV": 12, "3 eV": 15, "5 eV": 7.7}, "colour_CIELAB": {"L*": 72, "a*": -3, "b*": -3, "C*": 4}, "sunlight_absorbed_by_an_opaque_piece_percent": 51, "daylight_through_a_10_nm_film_percent": 30, "width_of_hyperbolic_range_eV": 0.0, "absorption_of_a_small_sphere_in_water_um2_per_um3": {"400 to 700 nm": 13, "700 to 1350 nm": 9.0}, "mean_interband_ε2_from_800_to_2500_nm": 24}, "structure": {"cell": {"a": 4.113, "c": 4.112}, "sites": [["Th", "1a", 0, 0, 0], ["Ni", "1b", "1/3", "2/3", 0.4711], ["Si", "1c", "2/3", "1/3", 0.5124], ["H", "1b", "1/3", "2/3", 0.0798]], "relaxed_in": "r²SCAN", "starting_structure": "a calculated one from the Alexandria database"}, "ground_state": {"method": "r²SCAN", "program": "dft", "energy_above_hull_meV_per_atom": 0, "magnetic_order": "none"}, "notes_on_the_results": {"notes": ["The free electrons' plasma energy is 3.72 eV (3.1 across c and 4.7 along c). The plasmon is given for light polarised along c, where the crystal conducts best. That polarisation's ε₁ first rises through zero at 1.52 eV, but with an ε₂ of 9.7 that is too damped to count as a plasmon. The lowest zero that is sharp, or has little loss, is the plasmon at 15.10 eV.", "Up to 8 eV, the mean ε₂ of the transitions between bands has local peaks of 46 at 0.6 eV, 18 at 2.5 eV and 9.8 at 5.6 eV. For light polarised along c, the ε₂ of the transitions between bands is already over 1 at 0.3 eV, the lowest energy that is looked at, so no onset is given. A clear window, in which it stays under 1 just above the plasmon, is looked for only where the plasmon lies under 5 eV.", "At 633 nm, depending on the polarisation, it reflects 38% across c and 46% along c, a contrast of 8 points.", "Between 0.5 and 5 eV, a small sphere of it in water absorbs with its most prominent peak at 1.43 eV, where its cross-section for each volume is 13 μm² per μm³ and ε is −4.5 + 9.8i for the polarisation that absorbs most. By 5 eV that cross-section has risen further, to 40. The sphere's plasmon needs ε₁ near −3.5 and a small ε₂.", "From 5.68 eV to 6.22 eV, ε₁ is negative for one polarisation and positive for another, and that is the widest of several such stretches. But to count as hyperbolic it has to be larger in size than ε₂ in both, and no such range is 0.05 eV wide. Within that stretch it comes nearest at 5.99 eV, where ε is 0.79 + 9.7i across c and −0.75 + 8.7i along c."]}, "run_times": {"this_property": ["r²SCAN single point with independent-particle optics (4 atoms, 1,188 k-points, 55 bands, k·p interpolation between the k-points): 63 s on 4 vCPUs (Intel Xeon)."]}}